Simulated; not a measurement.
{"material": "amorphous Al₀.₈Be₀.₂O₁.₄ on 4H-SiC", "family": "amorphous insulators on GaN and silicon carbide", "design": {"channel": "4H-SiC", "host": "Al", "guest": "Be", "share": 0.2, "nitrogen": 0}, "what": "one periodic stack of amorphous Al₀.₈Be₀.₂O₁.₄ and 4H-SiC(0001), with two interfaces", "formula": "Al40Be10C120H24O82Si120", "method": "Quenched from the melt with the learned potential PET-MAD, and partly relaxed in r²SCAN with the channel's inner planes held. The barriers use this stack's line-up, HSE06 edges for the channel, and dielectric-dependent PBE0 edges for the vibrating glass. The channel is two mirrored halves, whose backs are capped with hydrogen and face each other across a gap.", "check_against_measurements": {"summary": "Barriers for holes were compared with 18 photoemission values from three groups, mostly of simple oxides on GaN. A change of insulator within one group's values was 0.63 eV off, against 1.03 eV for predicting no change, but among the metal oxides alone it was hardly better than predicting no change. Barriers for electrons failed the same check (1.6 eV off, no better than no change), and oxynitrides, the interface's own dipole and the other properties are unchecked.", "properties": {"barrier for holes": {"bar": "missed, with an error in a change of 0.63 eV, where 0.5 was allowed and predicting no change gives 1.03", "least_change_taken_as_resolved": "0.65 eV"}}, "failed": {"barrier for electrons": "an error in a change of 1.63 eV, against a bar of 0.50 and 1.60 for predicting no change"}}, "known_limit": "Against 12 measured cases on GaN and SiC, ten of this method's conduction edges were within about 0.8 eV, as often high as low. MgO's was about 3 eV too low, and that of an oxide of Al and Ti 1.5 eV too high. So a change in the barrier for electrons between insulators was no better than predicting none.", "caveats": ["By our own rule, a cell is partly crystallised if its cations' strongest Bragg peak is over half a perfect crystal's. Glassy ones have 0.15 to 0.4 of it, and some lie between.", "The hybrid's gaps of these glasses can miss those of real films by about 2 eV either way. Silica's is 9.9 eV against a measured 8.9 (Afanas'ev and Stesmans, 2000), and MgO's barriers on GaN are 2.3 eV for holes and 0.1 for electrons, against a measured 1.2 and 2.8 (Supardan and colleagues, 2019)."], "against_photoemission": "This very pair wasn't compared. In the check's Al₂O₃ on 4H-SiC, the insulator's conduction edge over the channel's valence edge is 0.82 eV below one group's measured value, and the barrier for holes is 0.71 eV above one group's measured value. This design may miss by another amount.", "quench_ps": 13.8, "partly_crystallised": false, "strongest_bragg_peak_of_the_cations": 0.177, "barriers_ev": {"electrons": 1.131, "holes": 3.064}, "r2scan_gap_at_one_k_point_ev": 1.598, "largest_force_left_ev_angstrom": 0.063, "structure_from_learned_potential": {"lattice_angstrom": [[9.228, 5.328, 0.0], [-9.228, 5.328, 0.0], [0.0, 0.0, 44.731]], "sites_fractional": [["Si", 0.0024, 0.506, 0.6117], ["Si", 0.1693, 0.8358, 0.6125], ["Si", 0.0031, 0.0046, 0.6102], ["Si", 0.1645, 0.3342, 0.6143], ["Si", 0.3342, 0.6726, 0.6118], ["Si", 0.3395, 0.1793, 0.6135], ["Si", 0.5122, 0.5105, 0.6122], ["Si", 0.6642, 0.844, 0.613], ["Si", 0.4994, 0.0058, 0.6124], ["Si", 0.6765, 0.3399, 0.613], ["Si", 0.8416, 0.6793, 0.6105], ["Si", 0.8356, 0.1711, 0.6118], ["C", 0.1685, 0.6709, 0.5979], ["C", 0.3327, 0.0076, 0.5997], ["C", 0.1705, 0.173, 0.5987], ["C", 0.3368, 0.5025, 0.6011], ["C", 0.4987, 0.838, 0.5976], ["C", 0.5074, 0.3408, 0.5991], ["C", 0.6715, 0.6776, 0.5988], ["C", 0.8348, 0.0032, 0.5981], ["C", 0.6686, 0.1704, 0.5985], ["C", 0.8376, 0.5084, 0.5981], ["C", 0.0075, 0.8409, 0.5974], ["C", 0.003, 0.3393, 0.5984], ["Si", 0.1669, 0.6675, 0.5559], ["Si", 0.3328, 0.0014, 0.5567], ["Si", 0.1676, 0.168, 0.5563], ["Si", 0.3336, 0.4999, 0.5571], ["Si", 0.4999, 0.8342, 0.556], ["Si", 0.5013, 0.3343, 0.5565], ["Si", 0.667, 0.6685, 0.5562], ["Si", 0.833, 0.0001, 0.556], ["Si", 0.6669, 0.1672, 0.5564], ["Si", 0.8338, 0.501, 0.5561], ["Si", 0.0016, 0.8345, 0.5555], ["Si", 0.0006, 0.3343, 0.5564], ["C", 0.1667, 0.5, 0.5424], ["C", 0.3333, 0.8333, 0.5424], ["C", 0.1667, 1.0, 0.5424], ["C", 0.3333, 0.3333, 0.5424], ["C", 0.5, 0.6667, 0.5424], ["C", 0.5, 0.1667, 0.5424], ["C", 0.6667, 0.5, 0.5424], ["C", 0.8333, 0.8333, 0.5424], ["C", 0.6667, 1.0, 0.5424], ["C", 0.8333, 0.3333, 0.5424], ["C", 0.0, 0.6667, 0.5424], ["C", 0.0, 0.1667, 0.5424], ["Si", 0.1667, 0.5, 0.5001], ["Si", 0.3333, 0.8333, 0.5001], ["Si", 0.1667, 1.0, 0.5001], ["Si", 0.3333, 0.3333, 0.5001], ["Si", 0.5, 0.6667, 0.5001], ["Si", 0.5, 0.1667, 0.5001], ["Si", 0.6667, 0.5, 0.5001], ["Si", 0.8333, 0.8333, 0.5001], ["Si", 0.6667, 1.0, 0.5001], ["Si", 0.8333, 0.3333, 0.5001], ["Si", 0.0, 0.6667, 0.5001], ["Si", 0.0, 0.1667, 0.5001], ["C", 0.1667, 0.6667, 0.486], ["C", 0.3333, 0.0, 0.486], ["C", 0.1667, 0.1667, 0.486], ["C", 0.3333, 0.5, 0.486], ["C", 0.5, 0.8333, 0.486], ["C", 0.5, 0.3333, 0.486], ["C", 0.6667, 0.6667, 0.486], ["C", 0.8333, 0.0, 0.486], ["C", 0.6667, 0.1667, 0.486], ["C", 0.8333, 0.5, 0.486], ["C", 0.0, 0.8333, 0.486], ["C", 0.0, 0.3333, 0.486], ["Si", 0.1667, 0.6667, 0.4438], ["Si", 0.3333, 0.0, 0.4438], ["Si", 0.1667, 0.1667, 0.4438], ["Si", 0.3333, 0.5, 0.4438], ["Si", 0.5, 0.8333, 0.4438], ["Si", 0.5, 0.3333, 0.4438], ["Si", 0.6667, 0.6667, 0.4438], ["Si", 0.8333, 0.0, 0.4438], ["Si", 0.6667, 0.1667, 0.4438], ["Si", 0.8333, 0.5, 0.4438], ["Si", 0.0, 0.8333, 0.4438], ["Si", 0.0, 0.3333, 0.4438], ["C", 1.0, 0.5, 0.4298], ["C", 0.1667, 0.8333, 0.4298], ["C", 0.0, 0.0, 0.4298], ["C", 0.1667, 0.3333, 0.4298], ["C", 0.3333, 0.6667, 0.4298], ["C", 0.3333, 0.1667, 0.4298], ["C", 0.5, 0.5, 0.4298], ["C", 0.6667, 0.8333, 0.4298], ["C", 0.5, 1.0, 0.4298], ["C", 0.6667, 0.3333, 0.4298], ["C", 0.8333, 0.6667, 0.4298], ["C", 0.8333, 0.1667, 0.4298], ["Si", 1.0, 0.5, 0.3875], ["Si", 0.1667, 0.8333, 0.3875], ["Si", 0.0, 0.0, 0.3875], ["Si", 0.1667, 0.3333, 0.3875], ["Si", 0.3333, 0.6667, 0.3875], ["Si", 0.3333, 0.1667, 0.3875], ["Si", 0.5, 0.5, 0.3875], ["Si", 0.6667, 0.8333, 0.3875], ["Si", 0.5, 1.0, 0.3875], ["Si", 0.6667, 0.3333, 0.3875], ["Si", 0.8333, 0.6667, 0.3875], ["Si", 0.8333, 0.1667, 0.3875], ["C", 0.1667, 0.6667, 0.3734], ["C", 0.3333, 0.0, 0.3734], ["C", 0.1667, 0.1667, 0.3734], ["C", 0.3333, 0.5, 0.3734], ["C", 0.5, 0.8333, 0.3734], ["C", 0.5, 0.3333, 0.3734], ["C", 0.6667, 0.6667, 0.3734], ["C", 0.8333, 0.0, 0.3734], ["C", 0.6667, 0.1667, 0.3734], ["C", 0.8333, 0.5, 0.3734], ["C", 0.0, 0.8333, 0.3734], ["C", 0.0, 0.3333, 0.3734], ["H", 0.1667, 0.6667, 0.3495], ["H", 0.3333, 0.0, 0.3495], ["H", 0.1667, 0.1667, 0.3495], ["H", 0.3333, 0.5, 0.3495], ["H", 0.5, 0.8333, 0.3495], ["H", 0.5, 0.3333, 0.3495], ["H", 0.6667, 0.6667, 0.3495], ["H", 0.8333, 0.0, 0.3495], ["H", 0.6667, 0.1667, 0.3495], ["H", 0.8333, 0.5, 0.3495], ["H", 0.0, 0.8333, 0.3495], ["H", 0.0, 0.3333, 0.3495], ["Si", 0.002, 0.5073, 0.0002], ["Si", 0.1704, 0.8377, 0.0013], ["Si", 0.9952, 0.0001, 0.9978], ["Si", 0.1603, 0.3304, 0.9984], ["Si", 0.3313, 0.6679, 0.0002], ["Si", 0.3309, 0.1651, 0.9986], ["Si", 0.4979, 0.4976, 0.9992], ["Si", 0.6641, 0.8342, 0.9992], ["Si", 0.5007, 0.0016, 0.9993], ["Si", 0.6661, 0.3331, 0.9993], ["Si", 0.8308, 0.6647, 0.9988], ["Si", 0.833, 0.1761, 0.9999], ["C", 0.1674, 0.6697, 0.0144], ["C", 0.3344, 0.0026, 0.0146], ["C", 0.1639, 0.1654, 0.0127], ["C", 0.3309, 0.4986, 0.0128], ["C", 0.4985, 0.8339, 0.014], ["C", 0.4981, 0.3326, 0.0128], ["C", 0.6649, 0.6663, 0.0132], ["C", 0.831, 0.0031, 0.0127], ["C", 0.6644, 0.1676, 0.0141], ["C", 0.833, 0.5004, 0.0141], ["C", 0.9988, 0.834, 0.0125], ["C", 0.0013, 0.3398, 0.0142], ["Si", 0.1668, 0.6669, 0.0566], ["Si", 0.3337, 0.0008, 0.0564], ["Si", 0.166, 0.1662, 0.0554], ["Si", 0.3329, 0.4995, 0.0557], ["Si", 0.5, 0.8336, 0.0561], ["Si", 0.4995, 0.3332, 0.0557], ["Si", 0.6663, 0.6664, 0.0558], ["Si", 0.8329, 0.0006, 0.0555], ["Si", 0.6662, 0.1668, 0.0561], ["Si", 0.8333, 0.4998, 0.0561], ["Si", 0.9996, 0.8337, 0.0556], ["Si", 0.0004, 0.3347, 0.0562], ["C", 0.1667, 0.5, 0.0702], ["C", 0.3333, 0.8333, 0.0702], ["C", 0.1667, 1.0, 0.0702], ["C", 0.3333, 0.3333, 0.0702], ["C", 0.5, 0.6667, 0.0702], ["C", 0.5, 0.1667, 0.0702], ["C", 0.6667, 0.5, 0.0702], ["C", 0.8333, 0.8333, 0.0702], ["C", 0.6667, 1.0, 0.0702], ["C", 0.8333, 0.3333, 0.0702], ["C", 0.0, 0.6667, 0.0702], ["C", 0.0, 0.1667, 0.0702], ["Si", 0.1667, 0.5, 0.1126], ["Si", 0.3333, 0.8333, 0.1126], ["Si", 0.1667, 1.0, 0.1126], ["Si", 0.3333, 0.3333, 0.1126], ["Si", 0.5, 0.6667, 0.1126], ["Si", 0.5, 0.1667, 0.1126], ["Si", 0.6667, 0.5, 0.1126], ["Si", 0.8333, 0.8333, 0.1126], ["Si", 0.6667, 1.0, 0.1126], ["Si", 0.8333, 0.3333, 0.1126], ["Si", 0.0, 0.6667, 0.1126], ["Si", 0.0, 0.1667, 0.1126], ["C", 0.1667, 0.6667, 0.1267], ["C", 0.3333, 0.0, 0.1267], ["C", 0.1667, 0.1667, 0.1267], ["C", 0.3333, 0.5, 0.1267], ["C", 0.5, 0.8333, 0.1267], ["C", 0.5, 0.3333, 0.1267], ["C", 0.6667, 0.6667, 0.1267], ["C", 0.8333, 0.0, 0.1267], ["C", 0.6667, 0.1667, 0.1267], ["C", 0.8333, 0.5, 0.1267], ["C", 0.0, 0.8333, 0.1267], ["C", 0.0, 0.3333, 0.1267], ["Si", 0.1667, 0.6667, 0.1689], ["Si", 0.3333, 0.0, 0.1689], ["Si", 0.1667, 0.1667, 0.1689], ["Si", 0.3333, 0.5, 0.1689], ["Si", 0.5, 0.8333, 0.1689], ["Si", 0.5, 0.3333, 0.1689], ["Si", 0.6667, 0.6667, 0.1689], ["Si", 0.8333, 0.0, 0.1689], ["Si", 0.6667, 0.1667, 0.1689], ["Si", 0.8333, 0.5, 0.1689], ["Si", 0.0, 0.8333, 0.1689], ["Si", 0.0, 0.3333, 0.1689], ["C", 1.0, 0.5, 0.1828], ["C", 0.1667, 0.8333, 0.1828], ["C", 0.0, 0.0, 0.1828], ["C", 0.1667, 0.3333, 0.1828], ["C", 0.3333, 0.6667, 0.1828], ["C", 0.3333, 0.1667, 0.1828], ["C", 0.5, 0.5, 0.1828], ["C", 0.6667, 0.8333, 0.1828], ["C", 0.5, 1.0, 0.1828], ["C", 0.6667, 0.3333, 0.1828], ["C", 0.8333, 0.6667, 0.1828], ["C", 0.8333, 0.1667, 0.1828], ["Si", 1.0, 0.5, 0.2252], ["Si", 0.1667, 0.8333, 0.2252], ["Si", 0.0, 0.0, 0.2252], ["Si", 0.1667, 0.3333, 0.2252], ["Si", 0.3333, 0.6667, 0.2252], ["Si", 0.3333, 0.1667, 0.2252], ["Si", 0.5, 0.5, 0.2252], ["Si", 0.6667, 0.8333, 0.2252], ["Si", 0.5, 1.0, 0.2252], ["Si", 0.6667, 0.3333, 0.2252], ["Si", 0.8333, 0.6667, 0.2252], ["Si", 0.8333, 0.1667, 0.2252], ["C", 0.1667, 0.6667, 0.2393], ["C", 0.3333, 0.0, 0.2393], ["C", 0.1667, 0.1667, 0.2393], ["C", 0.3333, 0.5, 0.2393], ["C", 0.5, 0.8333, 0.2393], ["C", 0.5, 0.3333, 0.2393], ["C", 0.6667, 0.6667, 0.2393], ["C", 0.8333, 0.0, 0.2393], ["C", 0.6667, 0.1667, 0.2393], ["C", 0.8333, 0.5, 0.2393], ["C", 0.0, 0.8333, 0.2393], ["C", 0.0, 0.3333, 0.2393], ["H", 0.1667, 0.6667, 0.2632], ["H", 0.3333, 0.0, 0.2632], ["H", 0.1667, 0.1667, 0.2632], ["H", 0.3333, 0.5, 0.2632], ["H", 0.5, 0.8333, 0.2632], ["H", 0.5, 0.3333, 0.2632], ["H", 0.6667, 0.6667, 0.2632], ["H", 0.8333, 0.0, 0.2632], ["H", 0.6667, 0.1667, 0.2632], ["H", 0.8333, 0.5, 0.2632], ["H", 0.0, 0.8333, 0.2632], ["H", 0.0, 0.3333, 0.2632], ["O", 0.0307, 0.5594, 0.7013], ["O", 0.963, 0.7539, 0.8656], ["O", 0.474, 0.0135, 0.8606], ["Al", 0.1084, 0.9398, 0.7295], ["O", 0.784, 0.8896, 0.7471], ["Al", 0.7356, 0.3594, 0.8914], ["O", 0.2433, 0.6537, 0.7528], ["O", 0.1088, 0.9838, 0.8049], ["Be", 0.7403, 0.9249, 0.6852], ["O", 0.0357, 0.2025, 0.7954], ["Al", 0.1982, 0.4943, 0.7698], ["O", 0.3326, 0.1501, 0.9621], ["O", 0.3909, 0.344, 0.698], ["O", 0.15, 0.2374, 0.8509], ["O", 0.0764, 0.0426, 0.9031], ["O", 0.8423, 0.2094, 0.9646], ["O", 0.0055, 0.0049, 0.6478], ["Al", 0.6216, 0.7692, 0.892], ["O", 0.8052, 0.1189, 0.7539], ["Al", 0.0461, 0.8847, 0.6702], ["Al", 0.9524, 0.4254, 0.7291], ["Be", 0.931, 0.2419, 0.7783], ["Al", 0.4579, 0.9265, 0.8271], ["Al", 0.6557, 0.3406, 0.7608], ["O", 0.3252, 0.441, 0.7603], ["O", 0.6729, 0.1869, 0.9018], ["O", 0.5581, 0.8892, 0.9016], ["Be", 0.6784, 0.7422, 0.7267], ["Al", 0.8727, 0.6352, 0.7271], ["Al", 0.0578, 0.322, 0.828], ["O", 0.7248, 0.6412, 0.7437], ["Be", 0.3915, 0.0941, 0.8629], ["O", 0.4824, 0.9969, 0.648], ["O", 0.8593, 0.7121, 0.6468], ["O", 0.6395, 0.287, 0.799], ["Al", 0.3846, 0.8531, 0.8869], ["O", 0.9808, 0.9957, 0.9616], ["O", 0.0077, 0.54, 0.962], ["O", 0.7262, 0.7741, 0.693], ["O", 0.731, 0.4238, 0.8562], ["O", 0.0833, 0.3265, 0.9066], ["Al", 0.8447, 0.4301, 0.6753], ["O", 0.1448, 0.3079, 0.6508], ["O", 0.6935, 0.4945, 0.912], ["O", 0.3569, 0.2188, 0.6504], ["O", 0.3589, 0.3139, 0.9032], ["O", 0.7015, 0.3511, 0.6486], ["Al", 0.3949, 0.7387, 0.7309], ["Al", 0.1297, 0.6997, 0.938], ["O", 0.6424, 0.8547, 0.6493], ["O", 0.1827, 0.0343, 0.6931], ["Al", 0.8514, 0.674, 0.8979], ["O", 0.5784, 0.1643, 0.743], ["O", 0.5444, 0.5193, 0.6503], ["Al", 0.4441, 0.4626, 0.7298], ["O", 0.4904, 0.5043, 0.9614], ["O", 0.4941, 0.0037, 0.9628], ["O", 0.8822, 0.2843, 0.81], ["Al", 0.4861, 0.8644, 0.6698], ["O", 0.3515, 0.9368, 0.798], ["O", 0.9907, 0.793, 0.7045], ["Al", 0.5943, 0.3616, 0.831], ["Al", 0.0765, 0.4817, 0.895], ["O", 0.2579, 0.9606, 0.7504], ["Al", 0.5006, 0.4514, 0.9222], ["O", 0.6772, 0.3455, 0.963], ["O", 0.1973, 0.8448, 0.964], ["O", 0.2231, 0.0085, 0.8597], ["O", 0.3255, 0.6866, 0.6483], ["O", 0.3308, 0.6669, 0.9631], ["O", 0.0321, 0.3669, 0.7541], ["Al", 0.6742, 0.9384, 0.7741], ["O", 0.0855, 0.7109, 0.8153], ["O", 0.4282, 0.229, 0.8444], ["Be", 0.4443, 0.3734, 0.6656], ["Al", 0.9873, 0.1557, 0.6658], ["Al", 0.1722, 0.6216, 0.8322], ["Al", 0.4329, 0.0054, 0.7621], ["Al", 0.9777, 0.2317, 0.9402], ["O", 0.2967, 0.2301, 0.7967], ["O", 0.6444, 0.8159, 0.9628], ["O", 0.8443, 0.074, 0.9182], ["O", 0.6564, 0.7792, 0.7917], ["O", 0.6238, 0.7385, 0.855], ["O", 0.4961, 0.6478, 0.7235], ["Be", 0.9576, 0.724, 0.8318], ["Al", 0.1188, 0.9056, 0.8905], ["O", 0.6262, 0.9701, 0.6973], ["O", 0.5203, 0.3853, 0.7547], ["O", 0.993, 0.7893, 0.76], ["O", 0.4982, 0.6153, 0.9126], ["O", 0.8259, 0.6461, 0.9626], ["Be", 0.2981, 0.1809, 0.6847], ["Al", 0.8235, 0.4925, 0.9464], ["O", 0.549, 0.4913, 0.8146], ["O", 0.2112, 0.6625, 0.9058], ["O", 0.1498, 0.8157, 0.6504], ["O", 0.9, 0.0602, 0.698], ["Al", 0.8159, 0.7665, 0.7738], ["O", 0.0186, 0.7586, 0.9184], ["Al", 0.1548, 0.8581, 0.7878], ["O", 0.007, 0.5174, 0.6488], ["Al", 0.2345, 0.1392, 0.8333], ["O", 0.5126, 0.8967, 0.7523], ["O", 0.823, 0.2932, 0.7033], ["O", 0.7895, 0.7969, 0.9065], ["Al", 0.4246, 0.3992, 0.7861], ["O", 0.8336, 0.4689, 0.7481], ["O", 0.3351, 0.7777, 0.6966], ["Al", 0.6598, 0.6824, 0.8232], ["Al", 0.7002, 0.1239, 0.7212], ["Be", 0.7197, 0.1985, 0.8089], ["O", 0.1366, 0.3146, 0.9625], ["Be", 0.9061, 0.0411, 0.7337], ["Al", 0.4854, 0.6699, 0.9491], ["O", 0.91, 0.468, 0.9093], ["O", 0.3014, 0.9403, 0.9092], ["O", 0.831, 0.7078, 0.8113], ["O", 0.7672, 0.5297, 0.6934], ["Al", 0.171, 0.6665, 0.6732], ["Al", 0.1242, 0.1214, 0.7807], ["Al", 0.912, 0.9572, 0.9256], ["Be", 0.6903, 0.0603, 0.9103], ["O", 0.8491, 0.1673, 0.6476], ["Al", 0.3487, 0.0092, 0.9468], ["O", 0.34, 0.7578, 0.8475], ["Al", 0.1785, 0.2354, 0.8921], ["Al", 0.714, 0.6335, 0.672], ["O", 0.0641, 0.0711, 0.7442], ["O", 0.6277, 0.0227, 0.8057], ["O", 0.1901, 0.495, 0.8084], ["O", 0.0711, 0.4672, 0.8559]]}, "structure_after_r2scan": {"lattice_angstrom": [[9.228, 5.328, 0.0], [-9.228, 5.328, 0.0], [0.0, 0.0, 44.731]], "sites_fractional": [["Si", 0.0004, 0.5005, 0.612], ["Si", 0.1674, 0.8298, 0.6129], ["Si", 0.0011, 0.9988, 0.6107], ["Si", 0.1615, 0.3278, 0.6151], ["Si", 0.3325, 0.6672, 0.6122], ["Si", 0.3368, 0.1723, 0.6135], ["Si", 0.5091, 0.5035, 0.6128], ["Si", 0.6625, 0.8377, 0.6135], ["Si", 0.4978, 0.0003, 0.6133], ["Si", 0.6743, 0.3339, 0.6133], ["Si", 0.8394, 0.6734, 0.611], ["Si", 0.8336, 0.1659, 0.6124], ["C", 0.1669, 0.6658, 0.5981], ["C", 0.3315, 0.002, 0.6], ["C", 0.1684, 0.1676, 0.599], ["C", 0.3347, 0.4974, 0.6016], ["C", 0.4976, 0.8334, 0.598], ["C", 0.5051, 0.3352, 0.5993], ["C", 0.6692, 0.6716, 0.5992], ["C", 0.8333, 0.9986, 0.5985], ["C", 0.6667, 0.1651, 0.5989], ["C", 0.8357, 0.5036, 0.5984], ["C", 0.0053, 0.8356, 0.5977], ["C", 0.0009, 0.3343, 0.5988], ["Si", 0.1666, 0.6667, 0.5561], ["Si", 0.3326, 0.0004, 0.5569], ["Si", 0.1671, 0.1671, 0.5565], ["Si", 0.3331, 0.4988, 0.5573], ["Si", 0.4997, 0.8335, 0.5563], ["Si", 0.501, 0.3334, 0.5567], ["Si", 0.6667, 0.6676, 0.5565], ["Si", 0.8327, 0.9994, 0.5563], ["Si", 0.6665, 0.1661, 0.5566], ["Si", 0.8336, 0.5003, 0.5562], ["Si", 0.0014, 0.8338, 0.5558], ["Si", 0.0004, 0.3335, 0.5566], ["C", 0.1667, 0.5, 0.5424], ["C", 0.3333, 0.8333, 0.5424], ["C", 0.1667, 1.0, 0.5424], ["C", 0.3333, 0.3333, 0.5424], ["C", 0.5, 0.6667, 0.5424], ["C", 0.5, 0.1667, 0.5424], ["C", 0.6667, 0.5, 0.5424], ["C", 0.8333, 0.8333, 0.5424], ["C", 0.6667, 1.0, 0.5424], ["C", 0.8333, 0.3333, 0.5424], ["C", 0.0, 0.6667, 0.5424], ["C", 0.0, 0.1667, 0.5424], ["Si", 0.1667, 0.5, 0.5001], ["Si", 0.3333, 0.8333, 0.5001], ["Si", 0.1667, 1.0, 0.5001], ["Si", 0.3333, 0.3333, 0.5001], ["Si", 0.5, 0.6667, 0.5001], ["Si", 0.5, 0.1667, 0.5001], ["Si", 0.6667, 0.5, 0.5001], ["Si", 0.8333, 0.8333, 0.5001], ["Si", 0.6667, 1.0, 0.5001], ["Si", 0.8333, 0.3333, 0.5001], ["Si", 0.0, 0.6667, 0.5001], ["Si", 0.0, 0.1667, 0.5001], ["C", 0.1667, 0.6667, 0.486], ["C", 0.3333, 0.0, 0.486], ["C", 0.1667, 0.1667, 0.486], ["C", 0.3333, 0.5, 0.486], ["C", 0.5, 0.8333, 0.486], ["C", 0.5, 0.3333, 0.486], ["C", 0.6667, 0.6667, 0.486], ["C", 0.8333, 0.0, 0.486], ["C", 0.6667, 0.1667, 0.486], ["C", 0.8333, 0.5, 0.486], ["C", 0.0, 0.8333, 0.486], ["C", 0.0, 0.3333, 0.486], ["Si", 0.1667, 0.6667, 0.4438], ["Si", 0.3333, 0.0, 0.4438], ["Si", 0.1667, 0.1667, 0.4438], ["Si", 0.3333, 0.5, 0.4438], ["Si", 0.5, 0.8333, 0.4438], ["Si", 0.5, 0.3333, 0.4438], ["Si", 0.6667, 0.6667, 0.4438], ["Si", 0.8333, 0.0, 0.4438], ["Si", 0.6667, 0.1667, 0.4438], ["Si", 0.8333, 0.5, 0.4438], ["Si", 0.0, 0.8333, 0.4438], ["Si", 0.0, 0.3333, 0.4438], ["C", 1.0, 0.5, 0.4298], ["C", 0.1667, 0.8333, 0.4298], ["C", 0.0, 0.0, 0.4298], ["C", 0.1667, 0.3333, 0.4298], ["C", 0.3333, 0.6667, 0.4298], ["C", 0.3333, 0.1667, 0.4298], ["C", 0.5, 0.5, 0.4298], ["C", 0.6667, 0.8333, 0.4298], ["C", 0.5, 1.0, 0.4298], ["C", 0.6667, 0.3333, 0.4298], ["C", 0.8333, 0.6667, 0.4298], ["C", 0.8333, 0.1667, 0.4298], ["Si", 1.0, 0.5, 0.3875], ["Si", 0.1667, 0.8333, 0.3875], ["Si", 0.0, 0.0, 0.3875], ["Si", 0.1667, 0.3333, 0.3875], ["Si", 0.3333, 0.6667, 0.3875], ["Si", 0.3333, 0.1667, 0.3875], ["Si", 0.5, 0.5, 0.3875], ["Si", 0.6667, 0.8333, 0.3875], ["Si", 0.5, 1.0, 0.3875], ["Si", 0.6667, 0.3333, 0.3875], ["Si", 0.8333, 0.6667, 0.3875], ["Si", 0.8333, 0.1667, 0.3875], ["C", 0.1667, 0.6667, 0.3734], ["C", 0.3333, 0.0, 0.3734], ["C", 0.1667, 0.1667, 0.3734], ["C", 0.3333, 0.5, 0.3734], ["C", 0.5, 0.8333, 0.3734], ["C", 0.5, 0.3333, 0.3734], ["C", 0.6667, 0.6667, 0.3734], ["C", 0.8333, 0.0, 0.3734], ["C", 0.6667, 0.1667, 0.3734], ["C", 0.8333, 0.5, 0.3734], ["C", 0.0, 0.8333, 0.3734], ["C", 0.0, 0.3333, 0.3734], ["H", 0.1667, 0.6667, 0.3495], ["H", 0.3333, 0.0, 0.3495], ["H", 0.1667, 0.1667, 0.3495], ["H", 0.3333, 0.5, 0.3495], ["H", 0.5, 0.8333, 0.3495], ["H", 0.5, 0.3333, 0.3495], ["H", 0.6667, 0.6667, 0.3495], ["H", 0.8333, 0.0, 0.3495], ["H", 0.6667, 0.1667, 0.3495], ["H", 0.8333, 0.5, 0.3495], ["H", 0.0, 0.8333, 0.3495], ["H", 0.0, 0.3333, 0.3495], ["Si", 0.0015, 0.5038, 0.0008], ["Si", 0.1689, 0.8343, 0.0014], ["Si", 0.9947, 0.0006, 0.998], ["Si", 0.1609, 0.3296, 0.9991], ["Si", 0.331, 0.6659, 0.0005], ["Si", 0.3307, 0.1616, 0.9987], ["Si", 0.4971, 0.4944, 0.0], ["Si", 0.6625, 0.8298, 0.9995], ["Si", 0.5003, 0.9989, 0.9997], ["Si", 0.6662, 0.3308, 0.9999], ["Si", 0.8296, 0.6613, 0.9991], ["Si", 0.8317, 0.1719, 0.0003], ["C", 0.1668, 0.6673, 0.0146], ["C", 0.3333, 0.9993, 0.0147], ["C", 0.1644, 0.1638, 0.0128], ["C", 0.331, 0.4974, 0.0132], ["C", 0.4983, 0.8319, 0.0141], ["C", 0.4974, 0.3296, 0.0131], ["C", 0.6646, 0.6634, 0.0136], ["C", 0.8297, 0.9996, 0.013], ["C", 0.6639, 0.1652, 0.0143], ["C", 0.833, 0.4984, 0.0146], ["C", 0.998, 0.8332, 0.0119], ["C", 0.0003, 0.3368, 0.0146], ["Si", 0.1668, 0.6666, 0.0566], ["Si", 0.3335, 0.0002, 0.0564], ["Si", 0.1661, 0.1658, 0.0555], ["Si", 0.3328, 0.4993, 0.0559], ["Si", 0.4999, 0.8333, 0.0561], ["Si", 0.4993, 0.3325, 0.0558], ["Si", 0.6663, 0.6659, 0.0559], ["Si", 0.8325, 0.9998, 0.0556], ["Si", 0.6661, 0.1663, 0.0562], ["Si", 0.8332, 0.4994, 0.0563], ["Si", 0.9995, 0.8337, 0.0554], ["Si", 0.0001, 0.3343, 0.0563], ["C", 0.1667, 0.5, 0.0702], ["C", 0.3333, 0.8333, 0.0702], ["C", 0.1667, 1.0, 0.0702], ["C", 0.3333, 0.3333, 0.0702], ["C", 0.5, 0.6667, 0.0702], ["C", 0.5, 0.1667, 0.0702], ["C", 0.6667, 0.5, 0.0702], ["C", 0.8333, 0.8333, 0.0702], ["C", 0.6667, 1.0, 0.0702], ["C", 0.8333, 0.3333, 0.0702], ["C", 0.0, 0.6667, 0.0702], ["C", 0.0, 0.1667, 0.0702], ["Si", 0.1667, 0.5, 0.1126], ["Si", 0.3333, 0.8333, 0.1126], ["Si", 0.1667, 1.0, 0.1126], ["Si", 0.3333, 0.3333, 0.1126], ["Si", 0.5, 0.6667, 0.1126], ["Si", 0.5, 0.1667, 0.1126], ["Si", 0.6667, 0.5, 0.1126], ["Si", 0.8333, 0.8333, 0.1126], ["Si", 0.6667, 1.0, 0.1126], ["Si", 0.8333, 0.3333, 0.1126], ["Si", 0.0, 0.6667, 0.1126], ["Si", 0.0, 0.1667, 0.1126], ["C", 0.1667, 0.6667, 0.1267], ["C", 0.3333, 0.0, 0.1267], ["C", 0.1667, 0.1667, 0.1267], ["C", 0.3333, 0.5, 0.1267], ["C", 0.5, 0.8333, 0.1267], ["C", 0.5, 0.3333, 0.1267], ["C", 0.6667, 0.6667, 0.1267], ["C", 0.8333, 0.0, 0.1267], ["C", 0.6667, 0.1667, 0.1267], ["C", 0.8333, 0.5, 0.1267], ["C", 0.0, 0.8333, 0.1267], ["C", 0.0, 0.3333, 0.1267], ["Si", 0.1667, 0.6667, 0.1689], ["Si", 0.3333, 0.0, 0.1689], ["Si", 0.1667, 0.1667, 0.1689], ["Si", 0.3333, 0.5, 0.1689], ["Si", 0.5, 0.8333, 0.1689], ["Si", 0.5, 0.3333, 0.1689], ["Si", 0.6667, 0.6667, 0.1689], ["Si", 0.8333, 0.0, 0.1689], ["Si", 0.6667, 0.1667, 0.1689], ["Si", 0.8333, 0.5, 0.1689], ["Si", 0.0, 0.8333, 0.1689], ["Si", 0.0, 0.3333, 0.1689], ["C", 1.0, 0.5, 0.1828], ["C", 0.1667, 0.8333, 0.1828], ["C", 0.0, 0.0, 0.1828], ["C", 0.1667, 0.3333, 0.1828], ["C", 0.3333, 0.6667, 0.1828], ["C", 0.3333, 0.1667, 0.1828], ["C", 0.5, 0.5, 0.1828], ["C", 0.6667, 0.8333, 0.1828], ["C", 0.5, 1.0, 0.1828], ["C", 0.6667, 0.3333, 0.1828], ["C", 0.8333, 0.6667, 0.1828], ["C", 0.8333, 0.1667, 0.1828], ["Si", 1.0, 0.5, 0.2252], ["Si", 0.1667, 0.8333, 0.2252], ["Si", 0.0, 0.0, 0.2252], ["Si", 0.1667, 0.3333, 0.2252], ["Si", 0.3333, 0.6667, 0.2252], ["Si", 0.3333, 0.1667, 0.2252], ["Si", 0.5, 0.5, 0.2252], ["Si", 0.6667, 0.8333, 0.2252], ["Si", 0.5, 1.0, 0.2252], ["Si", 0.6667, 0.3333, 0.2252], ["Si", 0.8333, 0.6667, 0.2252], ["Si", 0.8333, 0.1667, 0.2252], ["C", 0.1667, 0.6667, 0.2393], ["C", 0.3333, 0.0, 0.2393], ["C", 0.1667, 0.1667, 0.2393], ["C", 0.3333, 0.5, 0.2393], ["C", 0.5, 0.8333, 0.2393], ["C", 0.5, 0.3333, 0.2393], ["C", 0.6667, 0.6667, 0.2393], ["C", 0.8333, 0.0, 0.2393], ["C", 0.6667, 0.1667, 0.2393], ["C", 0.8333, 0.5, 0.2393], ["C", 0.0, 0.8333, 0.2393], ["C", 0.0, 0.3333, 0.2393], ["H", 0.1667, 0.6667, 0.2632], ["H", 0.3333, 0.0, 0.2632], ["H", 0.1667, 0.1667, 0.2632], ["H", 0.3333, 0.5, 0.2632], ["H", 0.5, 0.8333, 0.2632], ["H", 0.5, 0.3333, 0.2632], ["H", 0.6667, 0.6667, 0.2632], ["H", 0.8333, 0.0, 0.2632], ["H", 0.6667, 0.1667, 0.2632], ["H", 0.8333, 0.5, 0.2632], ["H", 0.0, 0.8333, 0.2632], ["H", 0.0, 0.3333, 0.2632], ["O", 0.0267, 0.54, 0.702], ["O", 0.9556, 0.7323, 0.8655], ["O", 0.464, 0.9824, 0.861], ["Al", 0.1038, 0.9164, 0.7295], ["O", 0.7757, 0.8641, 0.7474], ["Al", 0.7259, 0.3363, 0.8932], ["O", 0.2339, 0.626, 0.7531], ["O", 0.1007, 0.9534, 0.8057], ["Be", 0.7312, 0.9029, 0.6848], ["O", 0.0279, 0.1732, 0.7959], ["Al", 0.1919, 0.4674, 0.7703], ["O", 0.3324, 0.1424, 0.9624], ["O", 0.3881, 0.3247, 0.6986], ["O", 0.1439, 0.2105, 0.8515], ["O", 0.0689, 0.019, 0.9039], ["O", 0.8418, 0.198, 0.9649], ["O", 0.0026, 0.9952, 0.6484], ["Al", 0.6145, 0.7469, 0.892], ["O", 0.7971, 0.0936, 0.7548], ["Al", 0.0378, 0.8686, 0.6703], ["Al", 0.9492, 0.4053, 0.7297], ["Be", 0.924, 0.214, 0.7789], ["Al", 0.4486, 0.896, 0.8274], ["Al", 0.6501, 0.3143, 0.7614], ["O", 0.3216, 0.4173, 0.7611], ["O", 0.6509, 0.1613, 0.9034], ["O", 0.5484, 0.8639, 0.9024], ["Be", 0.6697, 0.7188, 0.7268], ["Al", 0.8668, 0.6137, 0.7276], ["Al", 0.0504, 0.2929, 0.8288], ["O", 0.714, 0.6149, 0.7437], ["Be", 0.3866, 0.0673, 0.8631], ["O", 0.4804, 0.9877, 0.649], ["O", 0.8564, 0.7027, 0.6476], ["O", 0.6352, 0.2615, 0.7996], ["Al", 0.3737, 0.8236, 0.8873], ["O", 0.9787, 0.0096, 0.961], ["O", 0.0078, 0.5359, 0.9629], ["O", 0.7182, 0.7532, 0.6934], ["O", 0.7227, 0.4, 0.8577], ["O", 0.0773, 0.2993, 0.9078], ["Al", 0.8413, 0.412, 0.6757], ["O", 0.1391, 0.2975, 0.6516], ["O", 0.6892, 0.4792, 0.9127], ["O", 0.3519, 0.2055, 0.6506], ["O", 0.3538, 0.2939, 0.9045], ["O", 0.6989, 0.3412, 0.6489], ["Al", 0.3855, 0.7141, 0.7312], ["Al", 0.1352, 0.6902, 0.9383], ["O", 0.6402, 0.8448, 0.6499], ["O", 0.1781, 0.0163, 0.6937], ["Al", 0.8433, 0.654, 0.8973], ["O", 0.5728, 0.1378, 0.7438], ["O", 0.539, 0.5058, 0.6509], ["Al", 0.4437, 0.4415, 0.7308], ["O", 0.487, 0.4961, 0.9623], ["O", 0.4921, 0.997, 0.9634], ["O", 0.8745, 0.2542, 0.8111], ["Al", 0.4792, 0.8509, 0.6702], ["O", 0.3428, 0.9074, 0.7983], ["O", 0.9847, 0.7731, 0.7045], ["Al", 0.5895, 0.3359, 0.8317], ["Al", 0.0677, 0.4541, 0.8963], ["O", 0.25, 0.9342, 0.751], ["Al", 0.494, 0.4339, 0.9236], ["O", 0.6791, 0.3417, 0.9638], ["O", 0.1942, 0.838, 0.9642], ["O", 0.2179, 0.9842, 0.8608], ["O", 0.3227, 0.6787, 0.6488], ["O", 0.3297, 0.6634, 0.9632], ["O", 0.0244, 0.3414, 0.7548], ["Al", 0.6653, 0.9116, 0.7744], ["O", 0.077, 0.6811, 0.8158], ["O", 0.4229, 0.2021, 0.8448], ["Be", 0.4356, 0.3591, 0.6659], ["Al", 0.9807, 0.1427, 0.6663], ["Al", 0.1631, 0.5908, 0.8329], ["Al", 0.4253, 0.9784, 0.7626], ["Al", 0.977, 0.2045, 0.9425], ["O", 0.288, 0.2001, 0.7972], ["O", 0.6411, 0.806, 0.9632], ["O", 0.8324, 0.0539, 0.9183], ["O", 0.651, 0.7546, 0.7924], ["O", 0.6179, 0.7066, 0.8558], ["O", 0.4878, 0.6245, 0.7242], ["Be", 0.9499, 0.6973, 0.8318], ["Al", 0.1101, 0.8814, 0.8909], ["O", 0.6183, 0.9478, 0.6984], ["O", 0.513, 0.3564, 0.7555], ["O", 0.9833, 0.76, 0.7599], ["O", 0.4915, 0.5961, 0.9131], ["O", 0.8235, 0.6398, 0.9631], ["Be", 0.2961, 0.1621, 0.6848], ["Al", 0.8259, 0.4873, 0.9468], ["O", 0.5404, 0.4623, 0.815], ["O", 0.2049, 0.6381, 0.9061], ["O", 0.1462, 0.8057, 0.6506], ["O", 0.8926, 0.0413, 0.6983], ["Al", 0.8067, 0.739, 0.774], ["O", 0.0104, 0.7328, 0.9183], ["Al", 0.1463, 0.8283, 0.7881], ["O", 0.0043, 0.5085, 0.6492], ["Al", 0.2288, 0.1123, 0.8339], ["O", 0.5024, 0.8678, 0.7534], ["O", 0.819, 0.2736, 0.7038], ["O", 0.7831, 0.7774, 0.9068], ["Al", 0.416, 0.3688, 0.7866], ["O", 0.8273, 0.4455, 0.7486], ["O", 0.328, 0.7609, 0.6975], ["Al", 0.6515, 0.6533, 0.8233], ["Al", 0.6976, 0.103, 0.7217], ["Be", 0.7123, 0.1697, 0.8094], ["O", 0.1381, 0.3148, 0.9634], ["Be", 0.8988, 0.0145, 0.7337], ["Al", 0.4822, 0.6609, 0.9489], ["O", 0.9015, 0.4408, 0.9105], ["O", 0.2916, 0.9123, 0.9103], ["O", 0.8223, 0.6784, 0.8112], ["O", 0.7634, 0.5112, 0.6938], ["Al", 0.1651, 0.6537, 0.6735], ["Al", 0.1149, 0.0904, 0.7815], ["Al", 0.9019, 0.9392, 0.9256], ["Be", 0.6791, 0.0397, 0.9113], ["O", 0.846, 0.1611, 0.6483], ["Al", 0.3469, 0.9999, 0.9467], ["O", 0.3311, 0.7274, 0.8479], ["Al", 0.1737, 0.2127, 0.8927], ["Al", 0.7101, 0.6147, 0.6724], ["O", 0.0544, 0.042, 0.7449], ["O", 0.6195, 0.9945, 0.8064], ["O", 0.1817, 0.4659, 0.809], ["O", 0.0637, 0.4382, 0.857]]}, "definitions": "The barrier for holes is the channel's valence edge less the insulator's, and that for electrons is the insulator's conduction edge less the channel's. By our own rule, the glass's valence edge passes over one filled level for every 20 anions, which in oxides usually puts it 0.2 to 0.7 eV under the highest, and with nitrogen can put it further. Its conduction edge passes over up to as many empty levels that are spread over fewer than ten atoms.", "run_times": ["r²SCAN and HSE06 on the channel's crystal (8 atoms): 8 s on 16 vCPUs (Intel Xeon).", "melt, quench and vibrations of the glass with PET-MAD, 6 runs (132 atoms): 2,837 to 5,105 s each on 4 vCPUs (AMD EPYC).", "r²SCAN relaxation of the glass in the DFT code, 6 runs (132 atoms): 118 to 275 s each on 16 vCPUs (AMD EPYC).", "levels of the glass in the DFT code, once with HSE06 and twice with dielectric-dependent PBE0, 6 runs (132 atoms): 145 to 341 s each on 16 vCPUs (AMD EPYC, Intel Xeon).", "melt and quench of the insulator on the channel with PET-MAD, 10 runs (300 atoms): 827 to 1,998 s each on 16 vCPUs (AMD EPYC, Intel Xeon).", "r²SCAN relaxation of the stack in the DFT code, 10 runs (396 atoms): 160 to 632 s each on 16 vCPUs (Intel Xeon)."]}